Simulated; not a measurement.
{"formula": "Cr4GaC2As", "space_group": "P-6m2", "property": "electric field gradients and quadrupole couplings", "method": {"name": "r²SCAN", "program": "dft", "known_error": "In our tests on 74 crystals, none a known magnet or with a U, 83 quadrupole couplings lay typically 10% from the measured ones, but small ones can be far off, and in four salts with nearly degenerate d orbitals Fe's Mössbauer splittings were mostly 1.6 to 3 times too large."}, "notes": ["The gradients are for atoms at rest. Vzz is the tensor's principal value of largest size. A coupling is the size of eQVzz/h, for the isotope's tabulated quadrupole moment Q (Stone, IAEA, INDC(NDS)-0833, 2021). A site's number counts its element's sites in the structure's order.", "The gradients are those of the magnetic state, whose order, uneven filling of the orbitals or slight distortion can give a site a gradient or an asymmetry that the structure's symmetry forbids. Where it makes a site's atoms differ, the largest is given. An NQR line leaves out the hyperfine field of that order, which would split it.", "The remaining notes are on the crystal's structure and ground state.", "r²SCAN puts the magnetic metals Cr, Fe and Co too low in energy beside many of their compounds, so one that has been made can seem unstable, most of all where that element is among its competing phases.", "r²SCAN can give a metal moments that are too large, or that the real one lacks, and can choose the wrong order."], "caution": "Some of these results are doubtful; see the notes after them.", "values": {"sites": {"Cr1": {"Vzz_1e21_V_per_m2": 0.56, "asymmetry": 0.0, "isotope": "53Cr", "quadrupole_coupling_size_MHz": 2.02, "highest_NQR_line_MHz": 1.01}, "Cr2": {"Vzz_1e21_V_per_m2": 1.24, "asymmetry": 0.0, "isotope": "53Cr", "quadrupole_coupling_size_MHz": 4.51, "highest_NQR_line_MHz": 2.26}, "Ga": {"Vzz_1e21_V_per_m2": -15.9, "asymmetry": 0.0, "isotope": "69Ga", "quadrupole_coupling_size_MHz": 65.6, "highest_NQR_line_MHz": 32.8}, "C": {"Vzz_1e21_V_per_m2": 0.28, "asymmetry": 0.0}, "As": {"Vzz_1e21_V_per_m2": -11.9, "asymmetry": 0.0, "Vzz_axis": "along c", "isotope": "75As", "quadrupole_coupling_size_MHz": 89.5, "highest_NQR_line_MHz": 44.7}}}, "structure": {"cell": {"a": 3.055, "c": 11.832}, "sites": [["Cr", "2g", 0, 0, 0.3455], ["Cr", "2h", "1/3", "2/3", 0.1742], ["Ga", "1a", 0, 0, 0], ["C", "2i", "2/3", "1/3", 0.2581], ["As", "1d", "1/3", "2/3", 0.5]], "relaxed_in": "r²SCAN", "starting_structure": "a calculated one from the Open Quantum Materials Database"}, "ground_state": {"method": "r²SCAN", "program": "dft", "energy_above_hull_meV_per_atom": 54, "magnetic_order": "ferrimagnetic"}, "notes_on_the_results": {"notes": ["By Löwdin's projections, As's p orbital along the axis of Vzz holds 1.35 electrons, and the two across it 1.15 each on average. These counts move charge from anions to cations, so they compare only between sites with like neighbours, and to about 0.03 electron. In our tests an imbalance of under 0.2 electron followed the gradient poorly.", "At Cr1, Cr2, Ga and C, a coarser mesh of k-points may change the gradient by up to a quarter, or by 0.04 × 10²¹ V/m² where it is small."]}, "run_times": {"this_property": ["r²SCAN single point with electric field gradients, 2 runs (8 atoms, spin-polarised): 49 s (2,646 k-points) and 66 s (5,103 k-points) on 16 vCPUs (AMD EPYC).", "r²SCAN single point (8 atoms, 1,280 k-points, spin-polarised): 84 s on 4 vCPUs (AMD EPYC).", "Together these used 36 vCPU-minutes."]}}